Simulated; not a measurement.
{"formula": "Nb2O5", "space_group": "P2_1/m", "property": "quasiparticle band gap", "method": {"name": "G₀W₀ from r²SCAN, without phonons or spin–orbit coupling, but for the values that name the coupling", "program": "dft", "known_error": "In our tests on 47 oxides of early transition metals, G₀W₀ from r²SCAN was nearly always too wide: by 0.3 eV on average against ten band gaps, and by 1.2 against 37 edges of absorption. With Ti, V or Cr that is probably partly because our basis is incomplete."}, "notes": ["For the gap with spin–orbit coupling, each band edge is moved as the coupling moves it in r²SCAN.", "Excitons absorb light below this gap: by some tens of meV in a covalent semiconductor, by up to several tenths of an eV in an oxide, and by 1 to 4 eV where molecular ions or separate groups, such as NO₂⁻ or VO₄³⁻, hold them.", "The DFT code gives the quasiparticle levels, and our own scripts extrapolate them in plane waves and k-points and interpolate them onto a denser mesh of k-points.", "Coordinates of k are in the reciprocal axes of the conventional cell."], "caution": "Some of these results are doubtful; see the notes after them.", "values": {"band_gap_eV": 4.43, "gap_type": "indirect", "valence_top_at": "zone-boundary point k = (0.5, 0.5, −0.5)", "conduction_bottom_at": "Γ", "least_direct_gap_eV": 4.62, "least_direct_gap_at": "near k = (0.12, 0, −0.33)", "numerical_error_eV": 0.08, "quasiparticle_weight_at_valence_top": 0.75, "quasiparticle_weight_at_conduction_bottom": 0.79, "gap_between_the_same_states_in_r²SCAN_eV": 3.16, "gap_between_the_same_states_with_bare_exchange_eV": 13.7, "band_gap_with_spin_orbit_eV": 4.43, "least_direct_gap_with_spin_orbit_eV": 4.62}, "measured": ["Measured on Nb2O5 (amorphous): band gap 3.4 eV.", "Measured on Nb2O5 (orthorhombic T-phase, Pbam): band gap 3.42 eV (powder, UV-vis spectroscopy).", "Measured on Nb2O5 (phase not stated): band gap 3.4 eV (n-type).", "Measured on Nb2O5 (orthorhombic, Pbam): band gap 3.5 eV.", "Measured on Nb2O5 (phase not stated): band gap 3.49 eV (approximate)."], "structure": {"cell": {"a": 6.658, "b": 3.792, "c": 6.843, "beta": 90.36}, "sites": [["Nb", "2e", 0.1984, 0.25, 0.106], ["Nb", "2e", 0.734, 0.25, 0.3088], ["O", "2e", 0.0327, 0.25, 0.3223], ["O", "2e", 0.251, 0.25, 0.7914], ["O", "2e", 0.459, 0.25, 0.1729], ["O", "2e", 0.6712, 0.25, 0.5511], ["O", "2e", 0.8585, 0.25, 0.9682]], "relaxed_in": "r²SCAN+rVV10", "starting_structure": "a calculated one from the Materials Project"}, "ground_state": {"method": "r²SCAN+rVV10", "program": "dft", "energy_above_hull_meV_per_atom": 68, "band_gap_eV": 3.05, "magnetic_order": "none"}, "notes_on_the_results": {"notes": ["G₀W₀ starts from r²SCAN without rVV10, whose gap on this structure is 3.06 eV.", "In r²SCAN+rVV10 the valence-band top is at the zone-boundary point k = (0.5, 0, −0.5), where G₀W₀'s band is too near its own top to tell which is higher.", "In r²SCAN, G₀W₀'s two edge states lie 0.10 eV farther apart than r²SCAN's own band edges.", "On 32 k-points, with the screening and the empty bands cut off at 100 eV, G₀W₀'s gap is an unconverged 4.17 eV. Extrapolating the mesh, from 16 and 32 points, changes that by −0.01 eV. Extrapolating the basis, by runs with harder PAW files and cutoffs of up to 260 eV on a coarser mesh, and by a remainder that is fitted to higher cutoffs in small cells, changes it by +0.28 eV. The numerical error is about ±0.08 eV, mostly from the basis.", "Spin–orbit coupling changes r²SCAN's gap by under 0.02 eV.", "The remaining notes are on the crystal's structure and ground state.", "The crystal's relaxation moved far from the starting structure.", "The crystal lies 68 meV per atom above another structure of this formula, a measured one (COD 1528678) in space group C2/c."]}, "run_times": {"this_property": ["G₀W₀@r²SCAN quasiparticle energies with their ground state, 5 runs (14 atoms): from 9 s (2 k-points, 448 bands, 100 eV screening cutoff) to 97 s (2 k-points, 1,701 bands, 260 eV screening cutoff) on 4 vCPUs (Intel Xeon), summing to 3.4 min.", "G₀W₀@r²SCAN quasiparticle energies with their ground state (14 atoms, 32 k-points, 448 bands, 100 eV screening cutoff): 13 s on 16 vCPUs (AMD EPYC).", "r²SCAN+rVV10 single point with band energies, 2 runs (14 atoms, 48 k-points): 10 s (bands at 7 k-points) and 10 s (bands at 2 k-points) on 4 vCPUs (Intel Xeon).", "r²SCAN single point, 2 runs (14 atoms): 4 s (48 k-points) and 16 s (216 k-points) on 4 vCPUs (AMD EPYC).", "r²SCAN single point with band energies (14 atoms, 48 k-points, bands at 113 k-points): 7 s on 16 vCPUs (AMD EPYC).", "r²SCAN single point with band energies, 2 runs (14 atoms, 48 k-points): 4 s (bands at 11 k-points) and 15 s (bands at 70 k-points) on 4 vCPUs (AMD EPYC).", "r²SCAN+SOC single point with band energies (14 atoms, 48 k-points, with a search for the band edges over many further k-points): 5 s on 16 vCPUs (AMD EPYC).", "r²SCAN single point with band energies (14 atoms, 48 k-points, bands at 2 k-points): 9 s on 4 vCPUs (Intel Xeon).", "Together these used 25 vCPU-minutes."]}}